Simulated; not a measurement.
{"formula": "CuGaTe2", "space_group": "I-42d", "property": "surface energy and band edges", "of": {"face": "(1 1 0)", "termination": "CuGaTe2, with CuGaTe2 at 2.12 Å beneath it as cut"}, "method": {"name": "r²SCAN+rVV10 on a slab, with HSE06 for the band edges that are marked so", "program": "dft", "known_error": "In our tests on ten faces, ionisation energies were on average 0.4 eV off in HSE06 and 0.8 in r²SCAN, and up to 1.1 and 1.7 too low (MgO), and seven faces' affinities 0.3 and 0.4 eV off on average, and up to 0.9 and 1.2; the surface energy is untested."}, "notes": ["The cut breaks 3.9 Cu–Te (2.55 Å) and 3.9 Ga–Te (2.64 Å) bonds per nm², for the two new faces together.", "The slab is bare and stoichiometric. A learned potential (PET-OMat) chose its cut and starting positions, from which r²SCAN+rVV10 relaxed it, with its middle held. A reconstruction may have been missed.", "The remaining notes are on the crystal's structure and ground state.", "r²SCAN+rVV10 puts Cu's and Ag's filled d levels too high, so such a compound's gap is typically 0.6 to 1.1 eV too narrow, and can close.", "With spin–orbit coupling a gap in r²SCAN+rVV10 is usually too narrow, so it needn't be nearer the real one than the gap without."], "caution": "The crystal's structure or ground state is in some doubt; see the notes after the results.", "structure": {"cell": {"a": 6.002, "c": 11.954}, "sites": [["Cu", "4a", 0, 0, 0], ["Ga", "4b", 0, 0, 0.5], ["Te", "8d", 0.2382, 0.25, 0.125]], "relaxed_in": "r²SCAN+rVV10", "starting_structure": "a calculated one from the Materials Project", "slab": {"atoms": 40, "thickness_A": 21.2, "surface_cell": {"a": 7.33, "b": 7.33, "gamma": 109.2}}}, "values": {"surface_energy_J_per_m2": 0.5, "ionisation_energy_eV": 4.76, "electron_affinity_eV": 3.98, "ionisation_energy_hse06_eV": 5.14, "electron_affinity_hse06_eV": 3.75, "gap_at_face_eV": 0.78, "tensile_surface_stress_averaged_over_directions_N_per_m": 0.4, "outer_atoms_move_out_from_slab_middle_A": {"Te": {"least": 0.03, "greatest": 0.38}, "Cu": -0.59, "Ga": -0.58}}, "ground_state": {"method": "r²SCAN+rVV10", "program": "dft", "energy_above_hull_meV_per_atom": 0, "magnetic_order": "none"}, "notes_on_the_results": {"notes": ["The values leave out spin–orbit coupling, which takes the crystal's gap from 0.78 to 0.60 eV, and can move both band edges.", "The remaining notes are on the crystal's structure and ground state.", "Learned potentials relaxed some other structures of this formula and put them higher, and DFT didn't calculate them, so one may still be lower."]}, "run_times": {"this_property": ["The learned potential PET-OMat, first guess at the structure, which DFT may not use (8 atoms): 11 s on 4 vCPUs (AMD EPYC).", "The learned potential PET-OMat, screening and relaxations of candidate slabs, 3 runs (at most 128 atoms): from 46 s (1 face) to 3.3 min (13 faces) on 16 vCPUs, summing to 5.3 min.", "r²SCAN+rVV10 relaxation in a fixed cell, 6 runs (cell with vacuum): from 2.8 min (24 atoms, 16 k-points, 4 steps) to 20 min (40 atoms, 16 k-points, 5 steps) on 16 vCPUs, summing to 52 min.", "r²SCAN+rVV10 single point, 16 runs: from 29 s (16 atoms, 90 k-points) to 11 min (64 atoms, 12 k-points, cell with vacuum) on 16 vCPUs, summing to 45 min.", "r²SCAN+rVV10 single point, 4 runs: from 29 s (8 atoms, 128 k-points) to 1.7 min (24 atoms, 9 k-points, cell with vacuum) on 4 vCPUs (AMD EPYC), summing to 3.9 min.", "r²SCAN+rVV10 single point (64 atoms, 40 k-points, cell with vacuum): 27 min on 32 vCPUs (AMD EPYC).", "r²SCAN+rVV10 single point with band energies, 3 runs (cell with vacuum): from 4.7 min (32 atoms, 20 k-points, bands at 20 k-points) to 14 min (64 atoms, 15 k-points, bands at 14 k-points) on 16 vCPUs, summing to 31 min.", "r²SCAN+rVV10 single point with band energies, 2 runs (8 atoms, bands at 1 k-point): 27 s (75 k-points) and 30 s (5×5×5 k-mesh) on 4 vCPUs (AMD EPYC).", "HSE06 single point with band energies (8 atoms, 75 k-points, bands at 3 k-points): 41 s on 16 vCPUs (AMD EPYC).", "HSE06 single point, 2 runs (24 atoms, 9 k-points, cell with vacuum): 6.3 to 9.5 min each on 16 vCPUs.", "HSE06 single point (48 atoms, 6 k-points, cell with vacuum): 47 min on 32 vCPUs (Intel Xeon).", "Together these used 80 vCPU-hours.", "These runs were for 5 cuts of its faces together."]}}